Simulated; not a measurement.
{"formula": "C16H19NO3", "space_group": "P-1", "property": "spin–orbit splittings at the band edges", "method": {"name": "r²SCAN with spin–orbit coupling", "program": "dft", "known_error": "In our tests on 11 semiconductors with no atom heavier than tellurium, r²SCAN's split-off energies were typically 5% under the measured ones (in Carrier and Wei, arXiv:cond-mat/0403409), while its gaps are usually too narrow, and its spin splittings have had only one test against measurement (Sakano et al., arXiv:1205.3005)."}, "notes": ["The bands, and so the gap, were made self-consistent with spin–orbit coupling, with no atom moved.", "The crystal has an inversion, which with time reversal keeps every level twofold, so no band's spins are split.", "Coordinates of k are in the reciprocal axes of the conventional cell.", "The remaining notes are on the crystal's structure and ground state.", "In a crystal of molecules, the gap in r²SCAN+rVV10 was typically 35 to 45% narrower than by G₀W₀ in our tests."], "values": {"r²SCAN_gap_without_the_coupling_eV": 3.8, "r²SCAN_gap_with_the_coupling_eV": 3.8, "valence_top_at": "zone-boundary point k = (0.5, −0.5, 0)", "conduction_bottom_at": "near k = (0.04, 0.25, 0)", "valence_spin_splitting_meV": 0, "valence_spin_splitting_coefficient_α_eV_Å": 0, "conduction_spin_splitting_meV": 0, "conduction_spin_splitting_coefficient_α_eV_Å": 0}, "structure": {"cell": {"a": 9.169, "b": 9.322, "c": 9.39, "alpha": 103.67, "beta": 116.3, "gamma": 99.12}, "sites": [["C", "2i", 0.0314, 0.1632, 0.1414], ["C", "2i", 0.0404, 0.2473, 0.04], ["C", "2i", 0.0938, 0.6958, 0.0409], ["C", "2i", 0.1099, 0.8626, 0.8374], ["C", "2i", 0.2011, 0.2139, 0.6279], ["C", "2i", 0.1965, 0.3431, 0.7563], ["C", "2i", 0.2205, 0.7072, 0.5698], ["C", "2i", 0.2184, 0.5772, 0.4357], ["C", "2i", 0.235, 0.7196, 0.019], ["C", "2i", 0.2415, 0.8016, 0.9145], ["C", "2i", 0.2938, 0.8491, 0.5379], ["C", "2i", 0.3518, 0.6294, 0.4181], ["C", "2i", 0.3736, 0.566, 0.7685], ["C", "2i", 0.3772, 0.7214, 0.741], ["C", "2i", 0.4445, 0.7948, 0.5401], ["C", "2i", 0.4692, 0.2145, 0.279], ["H", "2i", 0.0892, 0.6311, 0.1214], ["H", "2i", 0.0723, 0.3205, 0.7482], ["H", "2i", 0.1019, 0.6947, 0.5722], ["H", "2i", 0.1323, 0.1142, 0.2013], ["H", "2i", 0.1204, 0.9324, 0.7631], ["H", "2i", 0.1186, 0.2096, 0.4993], ["H", "2i", 0.1506, 0.2674, 0.0231], ["H", "2i", 0.1297, 0.4616, 0.3761], ["H", "2i", 0.1554, 0.1033, 0.638], ["H", "2i", 0.2068, 0.8555, 0.4156], ["H", "2i", 0.2965, 0.3634, 0.8847], ["H", "2i", 0.3305, 0.2282, 0.6502], ["H", "2i", 0.3389, 0.6746, 0.0815], ["H", "2i", 0.3351, 0.9592, 0.6386], ["H", "2i", 0.3948, 0.565, 0.3403], ["H", "2i", 0.3886, 0.2901, 0.2649], ["H", "2i", 0.3922, 0.1, 0.1831], ["H", "2i", 0.4153, 0.0394, 0.9079], ["H", "2i", 0.4698, 0.1338, 0.485], ["O", "2i", 0.2156, 0.4866, 0.7215], ["O", "2i", 0.4628, 0.1533, 0.9629], ["O", "2i", 0.4975, 0.5222, 0.8301], ["N", "2i", 0.3844, 0.8348, 0.8879]], "relaxed_in": "r²SCAN+rVV10", "starting_structure": "a measured one from the Crystallography Open Database"}, "ground_state": {"method": "r²SCAN+rVV10", "program": "dft", "energy_above_hull_meV_per_atom": 234, "magnetic_order": "none"}, "notes_on_the_results": {"notes": ["Without the coupling, neither edge is a threefold level that lies clear of the other bands, so no split-off energy is given."]}, "run_times": {"this_property": ["r²SCAN single point, 2 runs (78 atoms): 10 s (3×3×3 k-mesh) and 22 s (4×4×4 k-mesh) on 16 vCPUs (AMD EPYC).", "r²SCAN single point with band energies, 3 runs (78 atoms, 3×3×3 k-mesh): from 13 s (bands at 15 k-points) to 36 s (bands at 97 k-points) on 16 vCPUs (AMD EPYC), summing to 67 s.", "r²SCAN+SOC single point with band energies (78 atoms, 3×3×3 k-mesh, with a search for the band edges over many further k-points): 30 s on 16 vCPUs (AMD EPYC).", "Together these used 34 vCPU-minutes."]}}